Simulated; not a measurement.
{"formula": "Zn4In2O7", "space_group": "P6_3/mmc", "property": "electric field gradients and quadrupole couplings", "method": {"name": "r²SCAN", "program": "dft", "known_error": "In our tests on 74 crystals, 83 quadrupole couplings of various elements lay typically 10% from the measured ones, and within 25% four times in five, though small ones can be far off."}, "notes": ["The gradients are for atoms at rest. Vzz is the tensor's principal value of largest size. A coupling is the size of eQVzz/h, for the isotope's tabulated quadrupole moment Q (Stone, IAEA, INDC(NDS)-0833, 2021). A site's number counts its element's sites in the structure's order.", "Spin–orbit coupling is left out, which can move the gradients at and beside In. In our tests it moved some heavy elements' by next to nothing, and Bi's in Bi₂Se₃ by over half.", "The remaining notes are on the crystal's structure and ground state.", "The gap of an oxide of Zn, Cd, In or tetravalent Sn in r²SCAN is often half the real one."], "structure": {"cell": {"a": 3.388, "c": 33.008}, "sites": [["Zn", "4e", 0, 0, 0.1665], ["Zn", "4f", "1/3", "2/3", 0.0906], ["In", "2a", 0, 0, 0], ["In", "2c", "1/3", "2/3", 0.25], ["O", "2b", 0, 0, 0.25], ["O", "4e", 0, 0, 0.1071], ["O", "4f", "1/3", "2/3", 0.0314], ["O", "4f", "1/3", "2/3", 0.1836]], "relaxed_in": "r²SCAN", "starting_structure": "a calculated one from the Alexandria database"}, "values": {"sites": {"Zn1": {"Vzz_1e21_V_per_m2": -1.72, "asymmetry": 0.0, "isotope": "67Zn", "quadrupole_coupling_size_MHz": 5.07, "highest_NQR_line_MHz": 1.52}, "Zn2": {"Vzz_1e21_V_per_m2": -1.13, "asymmetry": 0.0, "isotope": "67Zn", "quadrupole_coupling_size_MHz": 3.34, "highest_NQR_line_MHz": 1.0}, "In1": {"Vzz_1e21_V_per_m2": 9.29, "asymmetry": 0.0, "Vzz_axis": "along c", "isotope": "115In", "quadrupole_coupling_size_MHz": 173, "highest_NQR_line_MHz": 28.9}, "In2": {"Vzz_1e21_V_per_m2": 5.03, "asymmetry": 0.0, "Vzz_axis": "along c", "isotope": "115In", "quadrupole_coupling_size_MHz": 93.9, "highest_NQR_line_MHz": 15.6}, "O1": {"Vzz_1e21_V_per_m2": -8.16, "asymmetry": 0.0, "isotope": "17O", "quadrupole_coupling_size_MHz": 5.05, "highest_NQR_line_MHz": 1.52}, "O2": {"Vzz_1e21_V_per_m2": -1.28, "asymmetry": 0.0, "isotope": "17O", "quadrupole_coupling_size_MHz": 0.795, "highest_NQR_line_MHz": 0.239}, "O3": {"Vzz_1e21_V_per_m2": 0.142, "asymmetry": 0.0, "isotope": "17O", "quadrupole_coupling_size_MHz": 0.088, "highest_NQR_line_MHz": 0.026}, "O4": {"Vzz_1e21_V_per_m2": -0.94, "asymmetry": 0.0, "isotope": "17O", "quadrupole_coupling_size_MHz": 0.585, "highest_NQR_line_MHz": 0.175}}}, "ground_state": {"method": "r²SCAN", "program": "dft", "energy_above_hull_meV_per_atom": 79, "magnetic_order": "none"}, "notes_on_the_results": {"notes": ["By Löwdin's projections, In1's p orbital along the axis of Vzz holds 0.40 electrons, and the two across it 0.39 each on average; In2's p orbital along the axis of Vzz holds 0.44 electrons, and the two across it 0.40 each on average. These counts move charge from anions to cations, so they compare only between sites with like neighbours, and to about 0.03 electron. In our tests an imbalance of under 0.2 electron followed the gradient poorly."]}, "run_times": {"this_property": ["r²SCAN single point with electric field gradients (26 atoms, 242 k-points): 11 s on 16 vCPUs (AMD EPYC).", "r²SCAN single point (26 atoms, 242 k-points): 15 s on 16 vCPUs (AMD EPYC).", "Together these used 6.9 vCPU-minutes."]}}